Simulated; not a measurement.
{"formula": "NaCeMnS3", "space_group": "Pnma", "property": "relaxed structure and formation energy", "method": {"name": "r²SCAN", "program": "dft", "known_error": "On compounds other than oxides and halides in our tests, it missed measured formation enthalpies by 0.06 eV per atom and volumes by 1.6% on average."}, "notes": ["A learned potential took the relaxation's first steps, and DFT finished it. No distortion of lower symmetry was looked for, except any that an order of spins or orbitals brings, so the crystal may be unstable against one.", "The hull is built from a list of measured and predicted phases of these elements, in the same method. Most of those were relaxed by a learned potential and then loosely by DFT, which in a few left the potential's cell as it was.", "In our tests the cohesive energies of 22 transition metals missed by 0.4 eV per atom on average, and a compound carries its elements' errors in proportion.", "A label such as S1 counts that element's sites, in the structure's order.", "The formation energy is relative to bcc Na, fcc Ce, antiferromagnetic δ-Mn (lower in r²SCAN than its usual form) and orthorhombic S₈.", "Our list of phases has no other structure of this formula, so none was compared.", "r²SCAN leaves the 4f electron of trivalent Ce at the Fermi level, which can make an insulator a metal. A partly filled 4f shell has several states in r²SCAN, and a calculation can end in one that is up to 0.1 eV per atom above the lowest.", "Its gap is called direct or indirect in the zone of the magnetic cell, which is twice as large as the crystal's primitive cell and folds its bands.", "r²SCAN can choose the wrong magnetic order, or give one to a crystal that really has none.", "The moment on Ce is the spin alone, without the orbital moment, which opposes the spin and is usually larger."], "caution": "Some of these results are doubtful; see the notes after them.", "structure": {"cell": {"a": 11.492, "b": 4.135, "c": 11.542}, "sites": [["Na", "4c", 0.1462, 0.25, 0.0115], ["Ce", "4c", 0.0182, 0.25, 0.6774], ["Mn", "4c", 0.2429, 0.25, 0.2882], ["S", "4c", 0.1073, 0.25, 0.4395], ["S", "4c", 0.2861, 0.25, 0.6884], ["S", "4c", 0.4385, 0.25, 0.3477]], "relaxed_in": "r²SCAN", "before_relaxation": {"source": "a calculated one from the Open Quantum Materials Database", "space_group": "Pnma", "cell": {"a": 11.438, "b": 4.155, "c": 11.648}, "sites": [["Na", "4c", 0.1511, 0.25, 0.0096], ["Ce", "4c", 0.0205, 0.25, 0.6765], ["Mn", "4c", 0.2467, 0.25, 0.2907], ["S", "4c", 0.1105, 0.25, 0.4399], ["S", "4c", 0.2841, 0.25, 0.6883], ["S", "4c", 0.4418, 0.25, 0.3493]]}}, "values": {"formation_energy_eV_per_atom": -1.736, "energy_above_hull_meV_per_atom": 34, "cohesive_energy_eV_per_atom": 4.59, "band_gap_eV": 0.93, "gap_is_direct": true, "least_direct_gap_eV": 0.93, "density_g_per_cm3": 3.81, "volume_Å3_per_atom": 22.85, "magnetic_order": "antiferromagnetic", "kind_of_order_is_decided_in_this_method": true, "net_moment_μB_per_formula_unit": 0.0, "dimensions_of_bonding": 3, "is_polar": false, "nearest_neighbours_Å": {"Mn–S": 2.34, "Ce–S": 2.86, "Na–S": 2.89}, "neighbours": {"Na": "7 S (5 at 2.89 to 3.01 and 2 at 3.60 Å) and 3 Mn (1 at 3.38 and 2 at 3.54 Å) [1 more S at 4.06 Å]", "Ce": "7 S at 2.86 to 3.08 Å", "Mn": "4 S (1 at 2.34, 1 at 2.35 and 2 at 2.39 Å) [MnS₄ tetrahedron, angles 105 to 120°]", "S1": "1 Mn at 2.34 Å, 3 Ce (2 at 2.86 and 1 at 2.93 Å) and 2 Na at 3.60 Å", "S2": "2 Mn at 2.39 Å (120° apart), 2 Na at 3.01 Å and 2 Ce at 3.08 Å", "S3": "1 Mn at 2.35 Å, 3 Na (1 at 2.89 and 2 at 2.97 Å) and 2 Ce at 2.90 Å"}, "shortest_distances_of_other_pairs_Å": {"Ce–Mn": 3.67, "Na–Na": 3.95}, "lowest_mixture_of_other_formulas": [{"formula": "NaCeS2", "space_group": "R-3m", "share_of_atoms": 0.667, "formation_energy_eV_per_atom": -2.094, "structure_is_from": "the Materials Project"}, {"formula": "MnS", "space_group": "F-43m", "share_of_atoms": 0.333, "formation_energy_eV_per_atom": -1.12, "structure_is_from": "the Materials Project"}], "energy_above_that_mixture_meV_per_atom": 34}, "notes_on_the_results": {"notes": ["Through its 7 S, Na shares faces with 2 Na, edges with 2 Na, 6 Ce and 3 Mn, and corners with 4 Ce and 3 Mn. Through its 7 S, Ce shares edges with 6 Na, 4 Ce and 4 Mn, and corners with 4 Na, 2 Ce and 1 Mn. Through its 4 S, Mn shares edges with 3 Na and 4 Ce, and corners with 3 Na, 1 Ce and 2 Mn (Mn–S–Mn 120°).", "The MnS in the mixture lies 45 meV per atom below its usual form, which is in space group Fm-3m (COD 9008675).", "Beside the open 4f shell of trivalent Ce, the gap in r²SCAN usually opens at the 4f levels, and one of this size was typically a third of HSE06's in our tests."]}, "run_times": {"relaxation_and_ground_state": ["The learned potential PET-OMat, first guess at the structure, which DFT may not use (24 atoms): 16 s on 4 vCPUs (AMD EPYC).", "r²SCAN single point (24 atoms, 20 k-points, spin-polarised): 5.3 min on 4 vCPUs (AMD EPYC).", "r²SCAN single point, 56 runs (spin-polarised): from 29 s to 25 min (both of those: 24 atoms, 32 k-points, light settings) on 16 vCPUs, summing to 4.7 h.", "r²SCAN relaxation (24 atoms, 84 k-points, spin-polarised, 9 steps): 9.2 min on 16 vCPUs (Intel Xeon).", "r²SCAN relaxation (48 atoms, 16 k-points, spin-polarised, 7 steps): 15 min on 32 vCPUs (AMD EPYC).", "r²SCAN relaxation, with its SCF unconverged (48 atoms, 16 k-points, spin-polarised): 3.5 min on 16 vCPUs (AMD EPYC).", "r²SCAN single point with band energies, 2 runs (48 atoms, 40 k-points, spin-polarised): 4.3 min (bands at 34 k-points) and 6.0 min (bands at 58 k-points) on 16 vCPUs (AMD EPYC).", "Together these used 90 vCPU-hours."]}}